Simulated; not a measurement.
{"film": "amorphous In–Ga–Zn oxide (In:Ga:Zn = 4:1:1)", "defect": "one H in an oxygen vacancy", "method": "Plane-wave PAW DFT in VASP 6.6.1, with the potentials In_d, Ga_d_GW, Zn, O and H, at 450 eV, in a periodic amorphous cell of about 72 metal atoms, made self-consistent at the one k-point (¼, ¼, ¼). Each run begins with a rough one in PBEsol, which in a charged cell gives a BRMIX warning, as it starts from neutral atoms. Every run is a single point at a structure that r²SCAN relaxed in our DFT code, in a cell that a learned potential had quenched. A defect's structure is a minimum from a search about one site. It needn't be the lowest there, nor its charge the stable one. The cell has one defect for about 100 O, and a uniform background cancels any charge. Its O are matched to the perfect film's by the least movement, which also names any vacant site, and a distance from the defect is from the nearest of that site and its H. r²SCAN and LAK are meta-GGAs, and HSE06 is a screened hybrid. A shift is a core electron's binding energy, as XPS sees it, less its element's mean in the perfect cell. An initial-state shift has no hole, and is that of the depth of r²SCAN's 1s level, for the metals too. A shift with the hole comes from the cost in total energy of taking an electron from one atom's O 1s, In 3d, Ga 2p or Zn 2p shell and out of the cell, while the valence electrons relax, without spin, and the atoms and the other core electrons are held. That cost less the 1s level's depth is set against its mean over eight O, or two atoms of that metal, drawn at random from the perfect cell, and the difference is added to the initial-state shift. A defect's cell is aligned with the perfect one on the levels of the half of the atoms that lie furthest from the defect. The atoms described are any hydroxyl's O, the nearest metal to any H on metal and, where electrons are trapped, the nearby metal or pair of metals whose spheres gain most s electrons in r²SCAN. Beside an H, those must also match the metals that hold the electrons in our DFT code. If that leaves no O or no metal, the most changed one is added, which is that within 4 Å whose 1s level the defect moves most, up or down. In, Ga and Zn count as bonded to O within 2.65, 2.35 and 2.5 Å, and to H within 2.45, 2.2 and 2.25, and H to O within 1.3.", "film's_making": "The film is modelled by 7 cubic, periodic and stoichiometric cells of 174 atoms, with no surface and no hydrogen of their own. A learned potential cooled each from a melt, at 10 K/ps from 1,900 to 700 K, at no pressure. 1 more of this film's cells was dropped for beginning to crystallise. r²SCAN relaxed the cells to zero pressure, though a cube keeps a shear stress of about 1 GPa, and aged them: it put a vacancy (neutral, and +2) or a proton at each O, or a hydride beside each metal atom, relaxed, undid that and relaxed again, and kept any form that was over 0.04 eV lower with no O–O or metal–metal bond. A wider search can still find lower ones. A sputtered or ALD film isn't made so, and its structure may differ.", "known_errors": "An initial-state shift can have the wrong sign beside a defect: in our first 450 or so defects, r²SCAN's hole added 0.4 to 1.0 eV at a hydroxyl, and took 0.3 to 1.0 eV from a metal with trapped electrons, 0.2 ± 0.1 from a hydride's metal and 0.1 ± 0.2 from an O beside a vacancy. Beside a charged defect that was alone, with no free carriers, the shifts would be roughly 0.2 eV higher for each positive charge and lower for each negative one, which can be 100% of them, and that isn't added. The few drawn atoms leave the zero of the shifts with a hole unsure by about 0.04 eV, or 8% of a shift of 0.5 eV. In five defects' cells, a cutoff of 600 eV or four k-points moved r²SCAN's shifts by at most 0.01 eV, or 2% of their mean size. Between gases, such shifts were within about 5% of those of PySCF with all electrons, though each metal had only two or three gases. No larger cell was tried, and no second code has repeated a film.", "lab_check": "Against hydroxyls' measured O 1s shifts in eight crystalline hydroxides and oxyhydroxides, r²SCAN's were 14% (0.16 eV) off on average, mostly too small, which passes our bar of 25%. LAK's and HSE06's were 12% off. In amorphous InGaZnO₄, ZnGa₂O₄ and ZnAl₂O₄, seven separations of O 1s from a metal's line, less the same in that metal's own oxide, were 92% (0.23 eV) off in r²SCAN, which misses that bar, though the sources themselves scatter by 0.1 to 0.3 eV. The shifts of metal–metal bonds in GaSe and InSe had the right sign and were 33% too small, but are too few for a test. No shift at a vacancy or a hydride was checked.", "series": "XPS shifts: single H atoms in oxygen vacancies in amorphous In–Ga–Zn oxide (In:Ga:Zn = 4:1:1)", "cell": {"name": "cell 7, site 169", "atoms_with_no_defect": "In48 Ga12 Zn12 O102", "side_Å": 13.24, "film's_density_g/cm³": 6.37}, "charge": "−1", "hydrogen_is": "H on metal", "metals_about_the_vacant_site_in_the_perfect_film": "In4", "atoms_within_4_Å_of_the_defect_or_described_below,_by_their_numbers_in_this_cell,_xyz_in_Å": "the vacant site: 0.49 -2.65 2.94; H 173: 0.00 0.00 0.00; In 29: 0.23 -3.24 4.53; In 1: -1.75 0.01 -0.39; In 45: -0.98 -1.70 2.27; In 34: 2.24 -2.72 1.95; O 122: 0.37 -2.38 0.84; In 20: 2.09 -0.34 -0.50; Ga 52: -0.31 1.82 1.60; O 94: 1.43 1.83 1.02; O 82: -1.89 1.96 0.56; O 154: -0.60 0.39 2.76; O 149: -1.32 0.97 -2.34; O 107: 3.25 -2.90 3.80; O 87: 1.96 1.37 -1.73; O 151: 1.45 -1.63 -2.04; O 138: -1.47 -4.60 4.15; O 95: 2.56 -0.69 1.48; O 160: 2.41 -4.93 2.28; O 167: -2.00 -1.90 -1.34; In 33: -0.06 -2.83 -1.29; O 132: -2.76 -1.00 1.17; O 152: -2.70 -2.00 3.65; O 120: -2.15 -3.84 1.18; O 108: 1.53 -4.60 5.52; In 24: 0.51 1.23 -3.21; O 125: -0.72 -2.38 6.24; Zn 69: 1.91 2.90 -0.56; Zn 60: 1.18 -6.26 2.67; Ga 50: -1.02 -5.14 0.51; O 110: 1.19 0.02 5.64; In 47: 2.89 1.15 2.39; In 46: -3.20 -4.01 3.04; O 129: -3.59 0.39 -1.55; O 131: 3.22 -3.19 0.14", "about_this_form": ["A wider search in r²SCAN has since found a lower form at this site and charge.", "Its H is bonded as at charge +1, and metals nearby trap the two further electrons. Except in Ga-rich films with no In, such forms nearly always lie over their site's form at +1 in HSE06, even with the Fermi level at the conduction edge."], "atoms": [{"line": "O 1s of atom 122", "is": "the most changed O within 4 Å", "neighbours_(and_how_many_O_each_metal_has)": "In at 2.08 Å (4 O), In at 2.19 Å (5 O), In at 2.22 Å (5 O)", "from_the_defect_Å": 2.12, "in_the_perfect_film": "In at 2.13 Å (6 O), In at 2.18 Å (6 O), In at 2.26 Å (5 O), In at 2.32 Å (6 O)", "moved_from_there_Å": 1.55, "initial-state_shift_in_r²SCAN_eV": -0.43, "of_which_the_change_from_the_perfect_film_eV": -0.52, "shift_with_the_hole_eV": {"r²SCAN": -0.82, "LAK": -0.86, "HSE06": -0.84}}, {"line": "In 3d of atom 1", "is": "the nearest metal to an H on metal", "neighbours": "O at 2.12, 2.15, 2.18, 2.21 and 2.22 Å; H at 1.80 Å; nearest metal In at 3.00 Å", "from_the_defect_Å": 1.8, "in_the_perfect_film": "O at 2.10, 2.13, 2.14, 2.16, 2.19 and 2.21 Å; nearest metal In at 2.97 Å", "moved_from_there_Å": 0.13, "initial-state_shift_in_r²SCAN_eV": -0.07, "of_which_the_change_from_the_perfect_film_eV": 0.08, "shift_with_the_hole_eV": {"r²SCAN": -0.16, "LAK": -0.2, "HSE06": -0.18}}, {"line": "In 3d of atom 29", "is": "a metal with a share of the trapped electrons", "neighbours": "O at 2.12, 2.15 and 2.21 Å; nearest metal In at 2.99 Å", "from_the_defect_Å": 1.71, "in_the_perfect_film": "O at 2.03, 2.05, 2.07 and 2.10 Å; nearest metal Ga at 3.38 Å", "moved_from_there_Å": 0.3, "s_electrons_gained_in_r²SCAN": 0.16, "initial-state_shift_in_r²SCAN_eV": 0.44, "of_which_the_change_from_the_perfect_film_eV": 0.05, "shift_with_the_hole_eV": {"r²SCAN": -0.16, "LAK": -0.19, "HSE06": -0.18}}, {"line": "In 3d of atom 45", "is": "a metal with a share of the trapped electrons", "neighbours": "O at 2.08, 2.18, 2.21 and 2.23 Å; nearest metal In at 2.99 Å", "from_the_defect_Å": 1.88, "in_the_perfect_film": "O at 2.06, 2.17, 2.18, 2.21, 2.22 and 2.44 Å; nearest metal In at 3.06 Å", "moved_from_there_Å": 0.26, "s_electrons_gained_in_r²SCAN": 0.07, "initial-state_shift_in_r²SCAN_eV": 0.55, "of_which_the_change_from_the_perfect_film_eV": 0.35, "shift_with_the_hole_eV": {"r²SCAN": 0.1, "LAK": 0.06, "HSE06": 0.07}}], "other_atoms_within_4_Å": {"columns": "the atom (and its neighbours), its distance from the defect in Å, its initial-state shift in r²SCAN, and the change in that from the perfect film, in eV", "rows": ["In 34 (5 O) 2.01 -0.14 0.29", "In 20 (4 O and 1 H, was 6 O) 2.18 0.00 0.23", "Ga 52 (4 O) 2.44 -0.06 0.08", "O 94 (InGaZn, was In2GaZn) 2.54 -0.15 -0.14", "O 82 (In2Ga2) 2.78 0.42 -0.14", "O 154 (In2Ga) 2.85 0.30 0.07", "O 149 (In4) 2.86 0.07 -0.11", "O 107 (In3) 2.90 -0.22 0.21", "O 87 (In2Zn) 2.95 -0.28 0.04", "O 151 (In2Zn) 2.99 -0.16 0.19", "O 138 (In2Ga) 3.01 0.08 -0.24", "O 95 (In3) 3.04 -0.59 0.11", "O 160 (In3Zn, was In2Zn) 3.06 0.04 0.21", "O 167 (In4) 3.07 0.07 0.12", "In 33 (5 O) 3.10 0.24 -0.02", "O 132 (In4) 3.17 0.13 0.03", "O 152 (In4) 3.34 0.42 0.01", "O 120 (In2Ga, was In3Ga) 3.39 0.24 -0.25", "O 108 (In4) 3.39 0.15 -0.16", "In 24 (5 O) 3.48 0.07 0.06", "O 125 (In4) 3.52 0.04 -0.31", "Zn 69 (4 O) 3.52 -0.34 -0.04", "Zn 60 (4 O) 3.68 0.23 0.03", "Ga 50 (4 O) 3.79 -0.13 -0.01", "O 110 (In3) 3.86 -0.19 0.05", "In 47 (5 O) 3.92 -0.14 0.00", "In 46 (5 O) 3.93 0.00 -0.13", "O 129 (In4) 3.94 -0.04 0.01", "O 131 (In3) 3.95 -0.37 -0.08"]}, "initial-state_shifts_in_r²SCAN_of_the_cell's_101_O": {"mean_change_from_the_perfect_film_of_the_20_within_4_Å_eV": -0.04, "greatest_eV": {"here": 0.99, "at_the_same_sites_in_the_perfect_film": 0.93}, "number_over_+0.8_eV": {"here": 1, "at_the_same_sites_in_the_perfect_film": 1}}, "rough_addition_to_the_shifts_beside_the_defect_if_it_were_alone,_with_no_background_or_free_carriers,_as_a_point_charge_in_the_film's_calculated_static_permittivity_eV": -0.18, "mean_seconds_for_one_hole_on_16_vCPUs,_with_the_last_two_starting_from_r²SCAN's_orbitals": {"the start in PBEsol": 279, "r²SCAN": 495, "LAK": 744, "HSE06": 3397}, "run_times": ["r²SCAN ground state, with core levels and field gradients, in VASP, 2 runs (174 atoms): 529 to 630 s each on 16 vCPUs (Intel Xeon).", "single points with a core hole in r²SCAN, then LAK, then HSE06, in VASP, 4 runs (174 atoms): 3,889 to 5,968 s each on 16 vCPUs (AMD EPYC, Intel Xeon).", "LAK ground state, with core levels and field gradients, in VASP (174 atoms): 823 s on 16 vCPUs (AMD EPYC).", "HSE06 ground state, with core levels and field gradients, in VASP (174 atoms): 3,102 s on 16 vCPUs (AMD EPYC)."]}